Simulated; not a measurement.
{"step": "SiI4* → SiI3* + I*", "face": "MnP-type RhSi(011)", "about": "Part of a network of reactions for the thermal atomic layer deposition of RhSi on itself. The slab was cut from the crystal at rev-vdW-DF2's lattice (a = 5.570, b = 3.107, c = 6.393 Å), and is 7.0 Å thick, with its lowest 50% of atoms held and Si outermost. In rev-vdW-DF2 it had the lowest surface energy of 38 endings of 9 low-index faces that aren't polar, each in its smallest cell, at chemical potentials midway between those of the film's equilibria with its two neighbouring solids. In rev-vdW-DF2's tests of this slab with Cl, CO and an adatom, a finer k-mesh than the energies' moved an energy of adsorption by up to 0.02 eV (1.2%), and more held layers by 0.05 eV (3.8%), where the percentages are of those energies' mean size. The film is taken to be this form of the crystal, though it may grow in another, or be amorphous.", "method": "Plane-wave PAW DFT in our DFT code. rev-vdW-DF2 made the structures and vibrations, from starts that learned potentials proposed, and r²SCAN+rVV10, optB88-vdW and RPBE are single points on those structures. optB88-vdW is close kin to rev-vdW-DF2, so their agreement shows little, and RPBE has no dispersion, so it binds large fragments too weakly. A star marks what is adsorbed. Each fragment is alone in its cell on a clean face, where a film that grows is crowded and rough. Energies are electronic, with no zero-point energy unless they say so. The slab is Rh48Si48, with its lowest 48 atoms held, in a cell of 1.58 nm² by 27.5 Å, with a dipole correction. Its k-mesh is 2×2 shifted for structures and 2×2 shifted for energies, which are extrapolated from a Gaussian smearing of 0.2 eV. Each energy had a search for lower electronic states. rev-vdW-DF2's also tested for a magnet, and the other methods have spin only where it found one. Wavenumbers are with the slab held still, so by the reduced mass the stretch of a bond to one of its atoms is too low, by up to about half where that atom is much the lighter. Reactants and products are each at their lowest found, and apart, from runs that aren't among those timed here. For a metal complex that any cycle doses, a whole silane, H2, O2, O3 and N2O, that is only among the forms in which it lands from the gas. Free molecules and solids were relaxed in rev-vdW-DF2 too, in cells and meshes of their own, and each method has one cutoff for them and the slab. Atoms count as bonded within 1.22 times the sum of their covalent radii plus 0.1 Å, and hollows of different stacking aren't told apart.", "search": "The learned potential PET-MAD began 18 scans and 40 guesses with the bonds half made, and refined the lowest, which it also tried at 24 other places. Another learned potential climbed from 32 copies of the lowest tops. DFT tried 3 of the lowest paths, and a lower one may exist. Moves between sites and conformers are taken to be faster than the step. One calculator jumped between all these structures, which is the likely cause of any warning on its trajectory's energy.", "known_errors": ["Against 15 barriers of small molecules on Ru, Rh, Ir and NiAl, derived from measurements (three are those of functionals that match molecular beams, one of them RPBE), the mean absolute error was 0.41 eV (46% of the mean size) in rev-vdW-DF2, 0.50 (55%) in r²SCAN+rVV10, 0.35 (39%) in optB88-vdW and 0.16 (18%) in RPBE. On average rev-vdW-DF2 put the 7 from the gas 0.56 eV (77%) too low, the 5 splittings on the surface 0.29 eV (31%) too low and the 3 recombinations 0.28 eV (22%) too high. In rev-vdW-DF2, 29 differences between them of over 0.2 eV (0.87 on average) were 58% off, and 86% had the right sign. So rev-vdW-DF2 missed our pass mark (0.2 eV and 25%, with differences under 50% off and 85% right in sign). RPBE met it. Trends between faces are barely tested. No measured case had a halogen, a precursor or a large ligand, or was on Mo or a silicide.", "A random 162 steps were searched again on PET-MAD alone, about three times as hard and from another seed. In rev-vdW-DF2 its top was over 0.1 eV lower (about 14% of a typical barrier) in 24, and that much higher in 11. Only 10 of the lower ones were converged saddles that lead to the products, and those were at most 0.5 eV lower.", "As a test of the program alone, VASP made r²SCAN+rVV10 single points on the same structures for 1099 steps of smaller fragments without spin. Its barriers differed from our DFT code's by a mean 0.004 eV (0.6% of their mean size), and by at most 0.03."], "outcome": "The top is a saddle that was converged on DFT's forces, with a negative curvature along its mode. DFT relaxations from its two sides gave the structures before and after it. Those could stop at 0.05 eV/Å, so either may be a shelf and no true minimum.", "top_above_the_free_molecule_eV": {"rev-vdW-DF2": -1.06, "r²SCAN+rVV10": -0.92, "optB88-vdW": -1.2, "RPBE": 0.29, "range": "1.49 eV, 172% of their mean size (0.28 eV without RPBE)", "signs": "differ, but only by RPBE's"}, "in_rev-vdW-DF2": {"apart": {"I*": "I to 2 Rh and 1 Si"}, "along_the_path": {"before": {"eV_against_the_top_on_the_structures_mesh": -0.24, "parting_Si2–I3_Å": 2.76, "bonded": "I to 1 Si (×2); I to 2 Rh"}, "top": {"eV_against_the_top_on_the_structures_mesh": 0.0, "parting_Si2–I3_Å": 3.11, "bonded": "I to 1 Si (×2); I to 2 Rh"}, "after": {"eV_against_the_top_on_the_structures_mesh": -0.58, "parting_Si2–I3_Å": 5.14, "bonded": "I to 2 Rh (×2); I to 1 Si (×2)"}}, "at_the_top": {"bonds_to_the_slab_Å": {"I3–Si(s)": [2.59], "I4–Si(s)": [2.71], "I5–Rh(s)": [2.82, 2.83]}, "own_bonds_Å": {"I1–Si2": 2.55, "Si2–I3": 3.11, "Si2–I4": 2.7, "Si2–I5": 2.96}, "bader_charge_e": -0.56, "bader_charges_e": {"I1": -0.41, "Si2": 0.74, "I3": -0.38, "I4": -0.32, "I5": -0.19}, "work_function_eV": {"clean": 4.84, "with_it": 5.01}, "d_band_centre_of_the_bonded_atoms_when_clean_eV": -2.06, "largest_move_of_a_slab_atom_Å": 0.26, "structure_Å": "I1 0.00 0.00 6.32; Si2 0.31 0.88 3.95; I3 -0.45 3.59 2.61; I4 -1.66 -0.58 2.81; I5 2.18 -0.06 1.86; Si(s) 0.18 2.94 0.18; Si(s) -1.16 -0.50 0.15; Rh(s) 0.87 0.71 -0.53; Rh(s) 2.87 -1.31 -0.57"}}, "notes": ["SiI4* has no energy, as it relaxed to SiI3* + I*.", "SiI3* has no energy, as it relaxed to SiI2* + I*."], "doubts": ["Some of these results are doubtful; see the notes after them."], "notes_on_the_results": {"doubts": ["On PET-MAD the molecule broke as it landed in 34 of 112 tries, so it probably also has a faster way to split than this one."]}, "run_times": ["a search for a fragment's poses with the learned potential PET-MAD (101 atoms): 630 s on 16 vCPUs (Intel Xeon).", "a search for a step's saddles with the learned potential PET-MAD (101 atoms): 1,458 s on 16 vCPUs (AMD EPYC).", "rev-vdW-DF2 search for a saddle and its ends in our DFT code, with the learned potential PET-MAD choosing the steps, 5 runs (101 atoms): 556 to 4,535 s each on 16 vCPUs (AMD EPYC, Intel Xeon).", "rev-vdW-DF2 relaxation of a slab in our DFT code (96 atoms): 34 s on 16 vCPUs (AMD EPYC).", "rev-vdW-DF2 single point on a slab in our DFT code, with a search for lower electronic states, 3 runs (96 to 101 atoms): 38 to 483 s each on 16 vCPUs (AMD EPYC).", "r²SCAN+rVV10 single point on a slab in our DFT code, with a search for lower electronic states, 2 runs (96 to 101 atoms): 191 to 236 s each on 16 vCPUs (AMD EPYC, Intel Xeon).", "optB88-vdW single point on a slab in our DFT code, with a search for lower electronic states, 2 runs (96 to 101 atoms): 39 to 42 s each on 16 vCPUs (AMD EPYC).", "RPBE single point on a slab in our DFT code, with a search for lower electronic states, 2 runs (96 to 101 atoms): 37 to 61 s each on 16 vCPUs (AMD EPYC, Intel Xeon).", "searches for saddles and their ends with a learned potential, and not DFT (101 atoms): 10 s on one shared H100.", "rev-vdW-DF2 force constants of an adsorbate by finite differences in our DFT code (101 atoms): 771 s on 16 vCPUs (AMD EPYC)."]}